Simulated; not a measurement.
{"formula": "Ca2ScRh7P3", "space_group": "I-4m2", "property": "relaxed structure and formation energy", "method": {"name": "r²SCAN", "program": "dft", "known_error": "On compounds other than oxides and halides in our tests, it missed measured formation enthalpies by 0.06 eV per atom and volumes by 1.6% on average. Its competing phases and elements may have used any of our builds. Put on one zero, their energies agreed within 0.13 meV per atom in nine of ten, but about one magnetic run in fifty ended in another state."}, "notes": ["A learned potential took the relaxation's first steps, and DFT finished it. No distortion of lower symmetry was looked for, except any that an order of spins or orbitals brings, so the crystal may be unstable against one.", "The hull is built from a list of measured and predicted phases of these elements, in the same method. Most of those were relaxed by a learned potential and then loosely by DFT, which in a few left the potential's cell as it was.", "In our tests the cohesive energies of 22 transition metals missed by 0.4 eV per atom on average, and a compound carries its elements' errors in proportion.", "The states at the Fermi level are averaged over about 0.1 eV.", "A label such as Rh1 counts that element's sites, in the structure's order.", "Our list of phases has no other structure of this formula, so none was compared."], "values": {"formation_energy_eV_per_atom": -0.97, "energy_above_hull_meV_per_atom": 0, "cohesive_energy_eV_per_atom": 5.31, "band_gap_eV": 0.0, "states_at_fermi_level_per_eV_per_atom": 0.52, "unenhanced_sommerfeld_coefficient_mJ_per_K2_per_mol_of_atoms": 1.22, "density_g_per_cm3": 7.43, "volume_Å3_per_atom": 16.14, "magnetic_order": "none", "dimensions_of_bonding": 3, "is_polar": false, "nearest_neighbours_Å": {"Rh–P": 2.24, "Rh–Rh": 2.8, "Sc–Rh": 2.8, "Ca–P": 3.03}, "neighbours": {"Ca": "6 P (2 at 3.03 and 4 at 3.04 Å) and 8 Rh (2 at 3.05, 2 at 3.06 and 4 at 3.10 Å) [CaP₆ trigonal prism]", "Sc": "12 Rh (4 at 2.80, 4 at 2.81 and 4 at 2.83 Å) [cuboctahedron]", "Rh1": "8 Rh (4 at 2.80 and 4 at 2.81 Å) and 4 Sc at 2.83 Å", "Rh2": "3 P (2 at 2.24 and 1 at 2.38 Å) [RhP₃ trigonal plane]", "Rh3 and Rh4": "2 P at 2.33 Å (118° apart), 2 Sc at 2.80 to 2.81 Å and 6 Rh at 2.80 to 2.83 Å", "P1": "4 Rh at 2.24 Å and 4 Ca at 3.03 Å [distorted PRh₄Ca₄ triangular dodecahedron]", "P2": "5 Rh (4 at 2.33 and 1 at 2.38 Å) and 4 Ca at 3.04 Å"}, "lowest_mixture_of_other_formulas": [{"formula": "Sc2Rh6P", "space_group": "Fm-3m", "share_of_atoms": 0.346, "formation_energy_eV_per_atom": -0.862, "structure_is_from": "Alexandria"}, {"formula": "Ca5Rh19P12", "space_group": "P-62m", "share_of_atoms": 0.33, "formation_energy_eV_per_atom": -1.03, "structure_is_from": "the Materials Project"}, {"formula": "CaRhP", "space_group": "P2_13", "share_of_atoms": 0.247, "formation_energy_eV_per_atom": -1.158, "structure_is_from": "OQMD"}, {"formula": "CaRh2", "space_group": "P6_3/mmc", "share_of_atoms": 0.077, "formation_energy_eV_per_atom": -0.448, "structure_is_by_analogy": true}], "energy_above_that_mixture_meV_per_atom": -11}, "structure": {"cell": {"a": 4.001, "c": 26.205}, "sites": [["Ca", "4e", 0, 0, 0.1632], ["Sc", "2a", 0, 0, 0], ["Rh", "2b", 0, 0, 0.5], ["Rh", "4e", 0, 0, 0.2886], ["Rh", "4f", 0, 0.5, 0.0752], ["Rh", "4f", 0, 0.5, 0.5749], ["P", "2c", 0, 0.5, 0.25], ["P", "4e", 0, 0, 0.3793]], "relaxed_in": "r²SCAN", "before_relaxation": {"source": "a guess, made by putting other elements into another crystal's structure, and relaxing or resizing it with learned potentials", "space_group": "I-4m2", "cell": {"a": 4.005, "c": 26.122}, "sites": [["Ca", "4e", 0, 0, 0.1633], ["Sc", "2a", 0, 0, 0], ["Rh", "2b", 0, 0, 0.5], ["Rh", "4e", 0, 0, 0.2902], ["Rh", "4f", 0, 0.5, 0.0747], ["Rh", "4f", 0, 0.5, 0.575], ["P", "2c", 0, 0.5, 0.25], ["P", "4e", 0, 0, 0.3786]]}}, "notes_on_the_results": {"notes": ["Through its 6 P, Ca shares faces with 2 Ca, edges with 2 Ca and 9 Rh, and corners with 8 Ca (Ca–P–Ca 124 to 137°) and 10 Rh. Through its 3 P, Rh2 shares edges with 5 Ca, and corners with 2 Ca and 10 Rh (Rh–P–Rh 102 to 126°). Through their 2 P, Rh3 and Rh4 each share edges with 2 Ca, and corners with 4 Ca and 8 Rh (Rh–P–Rh 75 to 121°). That count leaves out Sc.", "The formation energy is relative to fcc Ca, hcp Sc (ferromagnetic in r²SCAN, unlike the real metal; the moments lower that metal by about 40 meV per Sc atom), fcc Rh and black P (measured enthalpies usually start from red P or else from white P, which lies higher).", "The relaxed crystal is itself among the listed phases, one built by analogy with a form of Ca₂ScPt₇P₃.", "No lower state came from starting with parallel or opposed spins."]}, "run_times": {"relaxation_and_ground_state": ["The learned potential PET-MAD, first guess at the structure, which DFT may not use (13 atoms): 17 s on 4 vCPUs (AMD EPYC).", "r²SCAN single point, 7 runs (13 atoms): from 14 s (200 k-points, light settings) to 44 s (576 k-points) on 4 vCPUs (AMD EPYC), summing to 3.1 min.", "r²SCAN single point, 3 runs (26 atoms, 100 k-points, spin-polarised, light settings): 25 to 40 s each on 16 vCPUs (AMD EPYC), summing to 97 s.", "r²SCAN relaxation, 2 runs (13 atoms): 12 s (243 k-points, 5 steps) and 20 s (576 k-points, 4 steps) on 16 vCPUs (AMD EPYC).", "r²SCAN single point with band energies (13 atoms, 200 k-points, bands at 106 k-points): 15 s on 16 vCPUs (AMD EPYC).", "Together these used 52 vCPU-minutes."]}}